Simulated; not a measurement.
{"formula": "Ti8PdCu3", "space_group": "P4/mmm", "property": "Bader charges", "method": {"name": "r²SCAN, with Bader's analysis of the density", "program": "our DFT code", "known_error": "In our tests on over 100 crystals, our DFT code's and VASP's mean charges of an element differed by 0.01 e in the median, and by about 0.3 e at most, in perchlorates, where our DFT code's match a calculation with all the electrons."}, "notes": ["A Bader charge is not an oxidation state: in a salt it's usually smaller, and in an alloy it also counts how the atoms share the space.", "Our own script averages the atoms' charges, and gives any maximum of the density on a bond between two like atoms of a non-metal or metalloid to those atoms.", "Electrons between the atoms, as in an electride, count as an atom's unless the density has a maximum there."], "caution": "Some of these results are doubtful; see the notes after them.", "values": {"mean_charges_e": {"Ti": null, "Pd": -1.27, "Cu": -1.19}, "mean_basin_volumes_Å3": {"Ti": 13.1, "Pd": 20.8, "Cu": 18.1}, "electrons_outside_the_atoms_per_formula_unit": null}, "structure": {"cell": {"a": 2.927, "c": 21.574}, "sites": [["Ti", "2g", 0, 0, 0.1733], ["Ti", "2g", 0, 0, 0.3327], ["Ti", "2h", 0.5, 0.5, 0.0858], ["Ti", "2h", 0.5, 0.5, 0.4205], ["Pd", "1a", 0, 0, 0], ["Cu", "1b", 0, 0, 0.5], ["Cu", "2h", 0.5, 0.5, 0.2526]], "relaxed_in": "r²SCAN", "starting_structure": "a calculated one, made by putting other elements into a structure from the Materials Project or the Crystallography Open Database and relaxing it with the learned potential PET-OMat"}, "ground_state": {"method": "r²SCAN", "program": "our DFT code", "energy_above_hull_meV_per_atom": 4, "magnetic_order": "none"}, "notes_on_the_results": {"notes": ["The density has maxima away from the nuclei, whose 1.19 electrons per formula unit belong to no atom.", "Some are so faint that a small change of the density could remove them. Ti has +0.75 e with them and about +0.61 without, so its charge is not settled.", "The basins leave out 3% of the cell, where the density is under 0.001 electrons per bohr³ or belongs to no atom."]}, "run_times": {"this_property": ["Our DFT code, r²SCAN single point with Bader charges (12 atoms, 576 k-points): 62 s on 4 vCPUs (AMD EPYC)."]}}